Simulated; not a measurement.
{"formula": "TiWN2", "space_group": "P4/mmm", "property": "Raman spectrum", "method": {"name": "harmonic modes at Γ, from force constants by perturbation theory in r²SCAN", "program": "The DFT code, with our own scripts for the modes and their symmetries", "known_error": "In our tests on 8 metals, half of 23 measured Raman lines were met within 2.1%, but three were 13 to 15% off; none of those crystals had an imaginary mode at Γ."}, "notes": ["The k-points can move a metal's low modes far: in our tests a denser mesh raised one by half in one metal, and made a large imaginary one real in another.", "The values leave out spin–orbit coupling."], "caution": "Some of these results are doubtful; see the notes after them.", "structure": {"cell": {"a": 3.027, "c": 4.275}, "sites": [["Ti", "1a", 0, 0, 0], ["W", "1d", 0.5, 0.5, 0.5], ["N", "1b", 0, 0, 0.5], ["N", "1c", 0.5, 0.5, 0]], "relaxed_in": "r²SCAN", "starting_structure": "an ordered model of a disordered alloy, made by putting other elements into a structure from the Materials Project or the Crystallography Open Database and relaxing it with the learned potential PET-OMat"}, "values": {"lines_allowed_by_symmetry": 0, "strongest_line_cm-1": null, "strongest_line_percent_of_area": null, "strongest_line_efficiency_1e-9_per_cm_per_sr": null, "total_efficiency_1e-9_per_cm_per_sr": null, "lines": [], "optical_modes_by_where_symmetry_allows_them": {"infrared": "3A2u + 3Eu"}}, "ground_state": {"method": "r²SCAN", "program": "dft", "energy_above_hull_meV_per_atom": 317, "magnetic_order": "none"}, "notes_on_the_results": {"notes": ["There is no first-order Raman line. Weaker scattering by pairs of phonons isn't calculated.", "No strongest line or area counts as a value, since the structure is unstable as calculated.", "An imaginary frequency means that in r²SCAN the crystal would distort along that vibration. Moving the atoms along the vibration at 281i cm⁻¹ would lower the space group to P4mm.", "An imaginary mode, A2u at 281i cm⁻¹, isn't Raman-active, and so isn't among the lines.", "Its harmonic spectrum, by frozen waves, has a mode of 320i cm⁻¹ at M, so the crystal may distort at 0 K, and all of this is for the undistorted structure."]}, "run_times": {"this_property": ["r²SCAN DFPT Γ-point phonons with their ground state (4 atoms, 4,950 k-points): 2.4 min on 16 vCPUs (AMD EPYC)."]}}